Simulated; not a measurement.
{"fragment": "CoCl", "formula": "CoCl", "covered_by": "H*, 18 in the cell, or 15.4 a nm²", "face": "CoSi(100)", "about": "Part of a network of reactions for the thermal atomic layer deposition of CoSi on itself. The slab was cut from the crystal at rev-vdW-DF2's lattice (a = 4.419 Å), and is 7.5 Å thick, with its lowest 50% of atoms held and Co and Si outermost. In rev-vdW-DF2 it had the lowest surface energy, by only 1 to 3%, of 29 endings of 6 low-index faces that aren't polar, each in its smallest cell, at chemical potentials midway between those of the film's equilibria with its two neighbouring solids. In rev-vdW-DF2's tests of this slab with Cl, CO and an adatom, a finer k-mesh than the energies' moved an energy of adsorption by up to 0.008 eV (0.5%), a wider cell (where the site was the same) by 0.005 eV (0.3%), and more held layers by 0.01 eV (0.7%), where the percentages are of those energies' mean size. The clean slab has no moment in rev-vdW-DF2, but r²SCAN+rVV10 has a magnetic state that is 20 meV an atom lower, which isn't used.", "method": "Plane-wave PAW DFT in our DFT code. rev-vdW-DF2 made the structures and vibrations, from starts that learned potentials proposed, and r²SCAN+rVV10, optB88-vdW and RPBE are single points on those structures. optB88-vdW is close kin to rev-vdW-DF2, so their agreement shows little. RPBE has no dispersion, so it binds large fragments too weakly, to the slab and to each other. A star marks what is adsorbed. Energies are electronic, with no zero-point energy unless they say so. PET-MAD ran with D3 dispersion. The slab is Co48Si48, with its lowest 48 atoms held, in a cell of 1.17 nm² by 25 Å, with a dipole correction. Its k-mesh is 2×2 shifted for structures and 3×3 for energies, which are extrapolated from a Gaussian smearing of 0.2 eV. Each energy had a search for lower electronic states. rev-vdW-DF2's also tested for a magnet, and the other methods have spin only where it found one. In a bond or a structure the slab's atoms are marked (s) and the layer's (l), and z is from the slab's highest atom under the layer alone. Atoms count as bonded within 1.22 times the sum of their covalent radii plus 0.1 Å, and hollows of different stacking aren't told apart. Wavenumbers are with the slab held still, so by the reduced mass the stretch of a bond to one of its atoms is too low, by up to about half where that atom is much the lighter. The layer is held still too, so the stretch of a heavy atom's bond to one of its light atoms can be several times too low. The layer's copies are spectators, and whatever the equation names is added to them. Every structure has that same count, which stay whole on the slab but are arranged anew, and its energy is taken against the layer alone, as its own search arranged it, which needn't be the lowest way. What is added can squeeze the spectators into the rest of a small cell, which can cost more than on a wide face at this coverage. Only a metal atom that is added, bare or in a complex, may bond to spectators, and not if one of its ligands is their like. Any other bond to one counts as another species, and so as another step. Whether such a layer would form, or last at a process's temperature, isn't tested here.", "the_layer_alone_in_rev-vdW-DF2": {"copies_by_their_bonds": {"H to 1 Co and 1 Si": 16, "H to 1 Co": 2}}, "known_errors": ["Against 9 binding energies of H, O and small molecules on Ru, Rh and Ir, derived from measurements, the mean absolute error was 0.33 eV (29% of the mean size) in rev-vdW-DF2, 0.49 (43%) in r²SCAN+rVV10, 0.33 (29%) in optB88-vdW and 0.29 (25%) in RPBE. In rev-vdW-DF2, all of them were too strong. RPBE's error is mostly that of NH₃ and two alkanes, which it binds too weakly or not at all. In rev-vdW-DF2, 7 differences between them of over 0.2 eV (0.61 on average) were 25% off, and 100% had the right sign. So rev-vdW-DF2 missed our pass mark (0.2 eV and 25%, with differences under 50% off and 85% right in sign). Trends between faces are barely tested. No measured case had a halogen, a precursor or a large ligand, or was on Mo or a compound.", "In all 26 whole reactions that were checked against tabulated enthalpies (of metal halides, carbonyls and RuO₄), all four methods put the way from the gaseous precursor to the film too far uphill, by a mean 1.6 to 1.9 eV a molecule (47% to 57% of the mean size). Their spread doesn't show this error, and how it's shared among the steps is unknown.", "That check is of clean faces. Among spectators only two values were checked, water's binding among O on Ru and CO's barrier to burning among O on Rh (with 0.44 of a layer, against the measured 0.5), and the mean absolute error was 0.18 eV (20% of the mean size) in rev-vdW-DF2, 0.33 (37%) in r²SCAN+rVV10, 0.18 (21%) in optB88-vdW and 0.27 (30%) in RPBE. These are too few for a pass.", "A lower arrangement may exist. A fragment that is no step's reactant has seldom had such a start.", "Of 161 random states and tops on covered faces, a search twice as long from another seed found one lower by over 0.1 eV for 29 (18%), by 1.12 eV at most, and only a higher one for 25. It found one for 1 of the 2 that had none.", "In 14 random cases with no spin in the narrower cells, VASP's r²SCAN+rVV10 gave the saddles' heights over their two ends within 0.008 eV of this program's on average (1.0% of their mean size), and 0.04 eV at worst."], "search": "The learned potential PET-MAD relaxed 68 starts, and then 32 changes to the lowest. Some were set aside, as two spectators came within bonding distance (22 starts). Another learned potential relaxed the lowest again. DFT relaxed 5 of the proposed structures.", "reaction": "Co(solid) + HCl(g) → CoCl* + 0.5 H2(g)", "its_energy_eV": {"covered": {"rev-vdW-DF2": -0.53, "r²SCAN+rVV10": -0.29, "optB88-vdW": -0.55, "RPBE": -0.3, "range": "0.26 eV, 62% of their mean size (0.26 eV without RPBE)", "signs": "agree"}, "clean": {"rev-vdW-DF2": -0.84, "optB88-vdW": -0.91, "RPBE": -0.59}}, "rise_from_the_clean_face_eV": {"rev-vdW-DF2": 0.3, "r²SCAN+rVV10": 0.38, "optB88-vdW": 0.37, "RPBE": 0.29, "range": "0.09 eV, 27% of their mean size (0.08 eV without RPBE)", "signs": "agree"}, "in_rev-vdW-DF2": {"bonded": "Co to 3 Co and 2 Si; Co to a spectator's H (×3)", "bonded_on_the_clean_face": "Co to 3 Co and 2 Si; Cl to 1 Co", "bonds_to_the_slab_Å": {"Co1–Si(s)": [2.21, 2.26], "Co1–Co(s)": [2.59, 2.66, 2.78]}, "own_bonds_Å": {"Co1–Cl2": 2.15}, "bader_charge_e": -0.34, "bader_charges_e": {"Co1": 0.15, "Cl2": -0.5}, "work_function_eV": {"the_layer_alone": 4.63, "with_it": 5.43}, "moment_of_the_cell_μB": 0.43, "wavenumbers_cm-1": "36 72 182 245 257 379", "to_the_nearest_spectators_Å": ["Co1–H(l) 1.55", "Co1–H(l) 1.69", "Co1–H(l) 1.69"], "structure_Å": "Co1 0.00 0.00 1.12; Cl2 -0.36 0.10 3.23; Co(s) -1.62 0.15 -1.00; Si(s) 0.55 -0.79 -0.92; Si(s) 0.01 1.89 -0.03; Co(s) -0.99 -2.31 -0.06; Co(s) 2.18 0.74 -0.07; H(l) -1.41 0.44 0.66; H(l) 1.33 1.04 1.28; H(l) -0.87 -1.44 1.26"}, "notes": ["The solid metal has r²SCAN+rVV10's own change with spin, which is larger than rev-vdW-DF2's. So no energy against it is given in that method where the surface takes rev-vdW-DF2's."], "doubts": ["Some of these results are doubtful; see the notes after them."], "notes_on_the_results": {"doubts": ["CoCl* has a moment, but r²SCAN+rVV10 would make the whole slab a magnet. So that method ran without spin, and its energy includes rev-vdW-DF2's change with spin, of -0.00 eV.", "CoCl* had the program's warning on its electronic state: cancelled moments.", "CoCl* on the clean face has a moment, but r²SCAN+rVV10 would make the whole slab a magnet. So that method ran without spin, and its energy includes rev-vdW-DF2's change with spin, of -0.07 eV."]}, "run_times": ["a search for a fragment's layers with the learned potential PET-MAD (124 atoms): 2,853 s on 16 vCPUs (AMD EPYC).", "anneals by molecular dynamics, and relaxations with a learned potential, and not DFT (114 atoms): 165 s on one shared H100.", "relaxations with a learned potential, and not DFT, 2 runs (114 to 116 atoms): 1 to 2 s each on one shared H100.", "rev-vdW-DF2 relaxation of a slab in our DFT code, 9 runs (114 to 116 atoms): 75 to 501 s each on 16 vCPUs (AMD EPYC, Intel Xeon).", "rev-vdW-DF2 single point on a slab in our DFT code, with a search for lower electronic states, 5 runs (114 to 116 atoms): 89 to 1,781 s each on 16 vCPUs (AMD EPYC, Intel Xeon).", "a search for a fragment's poses with the learned potential PET-MAD (98 atoms): 263 s on 16 vCPUs (AMD EPYC).", "a search for a fragment's poses among spectators with the learned potential PET-MAD (116 atoms): 472 s on 16 vCPUs (AMD EPYC).", "r²SCAN+rVV10 single point on a slab in our DFT code, with a search for lower electronic states, 2 runs (114 to 116 atoms): 134 to 501 s each on 16 vCPUs (AMD EPYC, Intel Xeon).", "optB88-vdW single point on a slab in our DFT code, with a search for lower electronic states (114 atoms): 101 s on 16 vCPUs (Intel Xeon).", "RPBE single point on a slab in our DFT code, with a search for lower electronic states (114 atoms): 136 s on 16 vCPUs (Intel Xeon).", "rev-vdW-DF2 single point on a slab in our DFT code, with a search for lower electronic states (116 atoms): 228 s on 32 vCPUs (AMD EPYC).", "rev-vdW-DF2 force constants of an adsorbate by finite differences in our DFT code (116 atoms): 222 s on 16 vCPUs (Intel Xeon).", "optB88-vdW single point on a slab in our DFT code, with a search for lower electronic states (116 atoms): 314 s on 32 vCPUs (AMD EPYC).", "RPBE single point on a slab in our DFT code, with a search for lower electronic states (116 atoms): 359 s on 32 vCPUs (AMD EPYC)."]}